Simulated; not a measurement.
{"material": "amorphous SiO₂/largely crystalline HfO₂ with an oxide layer of 50% Al and 50% Ca, at 3.6×10¹⁴ cations/cm²", "family": "thinner and thicker dipole layers between amorphous silica and largely crystalline hafnia", "design": {"dopant": "Al", "codopant": "Ca", "share": 50, "cations": 4}, "added_cations_1e14_per_cm2": {"Al": 1.81, "Ca": 1.81}, "method": "Learned potentials made this structure. NEP89 quenched the two films, and PET-MAD relaxed them, and then, with every mass set to 25 u, melted the middle of the stack at 5000 K, held it at 3200 K for 4.5 ps, cooled it to 1400 K in 9 ps and then to 100 K, and relaxed it. r²SCAN at 500 eV (PAW, Γ point, dipole correction) then relaxed it for up to 12 steps, towards 0.12 eV/Å. Atoms tagged 0 stayed where the potentials put them, and those tagged 2 moved as one body. The undoped stacks' and crystalline oxides' values were calculated beforehand in the DFT code, with the same PAW files. A threshold shift is the vacuum step of a blank, which is the same stack with a layer of HfO₂, less this stack's. The blank's layer has as many cations as this one. What HSE06 adds to the blank is taken from a blank with eight. No cell was tested for whether bonds still join the silica to the hafnia.", "check_against_measurements": "At this dose the method failed its check. With La, Al and Y, mean shifts from the blank were 0.165 V off, where predicting no shift gives 0.166, though the three came out in the measured order. From the stack with no layer, which wasn't the check's zero, they were 0.05 V off. The measured values were interpolated or scaled from other doses, and the other elements and quantities are unchecked at this one. Measured with Al alone, in other stacks: +40 mV for each 10¹⁴/cm² (Suarez-Segovia et al., IEEE Electron Device Letters), and +0.12 V for 0.56 nm of its oxide (Zheng et al., IEEE Transactions on Electron Devices, 2022). No measured shift was compared for Ca.", "limits": "There is no silicon channel, gate metal or fixed charge, and the layer was put at the interface by hand. The potentials have no explicit long-range electrostatics. PET-MAD's energies favour large dipoles more than r²SCAN's do, so it probably exaggerates differences between layers. The slab's free faces can set its gap. The melt's height is fixed by an assumed volume for each oxide, which the added thickness mostly repeats.", "note": "This is one small glass. Its step scatters from glass to glass by 0.6 to 1.2 V, depending on the layer, so only the mean of many is a prediction. A state's shares are as the DFT code divides it among the atoms, and another division would give other shares.", "zero_of_the_shifts": "The blank only adds HfO₂ to HfO₂, which should shift nothing, yet its vacuum step lies 0.21 ± 0.05 V from that of the stack with no layer, for an unknown cause. So the zero of these shifts is unsure by about that much, and those from the blank were mostly more negative than the measured ones.", "threshold_shift_of_all_cells_V": {"mean": -0.305, "standard_error": 0.076, "cells": 128, "mean_from_the_stack_with_no_layer": -0.091}, "r2SCAN": {"vacuum_step_hafnia_less_silica_eV": -0.433, "slab_gap_eV": 4.169, "highest_filled_state_shares": {"O": 0.96, "Si": 0.0, "Hf": 0.04, "Ca": 0.0, "Al": 0.0}, "lowest_empty_state_shares": {"O": 0.64, "Si": 0.22, "Hf": 0.07, "Ca": 0.03, "Al": 0.04}, "threshold_shift_V": -1.419, "largest_force_left_eV_per_angstrom": 0.085, "dopants": {"Al": {"effective_coordination_number": 3.88, "oxygen_bond_angstrom": 1.781, "share_of_its_oxygens_on_Si": 0.83, "share_of_its_oxygens_on_Hf": 0.33}, "Ca": {"effective_coordination_number": 3.9, "oxygen_bond_angstrom": 2.321, "share_of_its_oxygens_on_Si": 0.44, "share_of_its_oxygens_on_Hf": 0.78}}, "Si_O_Si_bridges": 41, "oxygens_on_one_Si": 14, "O_O_bonds": 0}, "structure_from_the_learned_potentials": {"cell_angstrom": [10.5, 10.5, 27.0], "elements": "O O O O Si O Si O O O O O Si O O Si Si Si O Si Si O O O Si O Si O O Si O O O Si O O O O O Si Si O O Si O O O O O Si Si O O O O O O Si Si O Si O O O Si Si O O Si O O Si O O Hf Hf O O O O O O O O O Hf Hf O Hf O Hf Hf Hf Hf O O Hf O Hf O O O O O O O O Hf Hf O Hf Hf Hf O O O Hf O O O O O O Hf O Hf O O O O O O Hf Hf O O O Hf O O O O Hf Hf O O Ca Al O Al O O Ca", "tags": "101100001101111010111001000011101101111100010001011101000000111001010010112112121122211212111222212212111212222211222221211211111212212111122212111111111", "positions_angstrom": [[3.681, 8.52, 10.19], [8.443, 6.073, 7.722], [7.979, 1.228, 14.486], [5.354, 10.087, 11.728], [9.724, 2.888, 8.204], [2.887, 0.908, 7.908], [4.263, 3.494, 6.876], [10.034, 6.24, 5.713], [0.373, 9.725, 10.026], [3.3, 8.541, 12.827], [4.219, 4.968, 6.209], [9.443, 6.374, 10.311], [3.473, 1.839, 9.128], [4.943, 6.216, 10.123], [2.494, 2.315, 10.326], [7.697, 0.242, 5.734], [1.85, 8.229, 13.541], [8.454, 5.959, 6.089], [8.96, 10.414, 11.735], [2.069, 1.617, 11.735], [5.228, 5.85, 11.654], [3.634, 6.554, 8.071], [2.22, 6.694, 5.907], [0.466, 1.305, 11.662], [1.938, 1.7, 6.822], [7.77, 4.581, 5.499], [6.352, 8.117, 5.993], [4.83, 7.526, 5.849], [7.622, 4.392, 9.736], [5.984, 0.587, 10.545], [6.805, 1.957, 10.89], [3.028, 2.708, 6.12], [8.888, 8.717, 8.81], [8.828, 5.402, 9.176], [8.655, 2.882, 7.016], [9.488, 1.675, 9.451], [3.846, 5.45, 12.545], [2.236, 2.535, 13.033], [2.841, 0.207, 11.638], [9.986, 0.554, 10.592], [7.491, 9.409, 8.377], [9.236, 10.458, 5.29], [0.541, 7.594, 7.807], [3.046, 6.078, 15.587], [6.641, 9.567, 5.261], [3.904, 3.24, 8.468], [10.012, 4.357, 8.838], [6.882, 9.981, 9.762], [6.643, 8.289, 7.576], [3.59, 6.943, 9.631], [7.144, 3.555, 11.07], [10.325, 7.135, 16.122], [7.672, 0.173, 7.368], [6.8, 4.881, 14.179], [0.144, 10.117, 7.575], [0.609, 8.67, 5.406], [5.844, 3.1, 6.705], [0.024, 8.908, 8.655], [0.727, 7.261, 6.207], [7.322, 1.73, 5.181], [8.2, 4.917, 13.422], [7.173, 1.643, 16.85], [2.323, 6.217, 10.297], [1.306, 0.767, 5.65], [0.179, 10.134, 5.944], [3.807, 9.428, 11.566], [0.671, 2.4, 7.623], [8.284, 3.791, 12.214], [3.73, 6.478, 6.473], [7.495, 7.1, 5.447], [4.743, 1.007, 9.639], [7.357, 3.101, 6.088], [10.377, 5.515, 18.198], [4.824, 1.794, 18.206], [7.43, 7.05, 21.391], [6.228, 3.33, 17.711], [2.43, 5.925, 17.086], [8.578, 1.801, 21.818], [0.323, 3.659, 16.188], [8.904, 3.552, 20.005], [8.155, 3.822, 17.079], [2.682, 4.633, 14.814], [3.328, 5.297, 21.816], [0.93, 3.548, 19.813], [0.891, 8.8, 21.771], [0.69, 0.046, 17.679], [0.874, 3.584, 14.148], [8.579, 8.799, 21.819], [9.382, 5.29, 16.495], [6.179, 3.553, 19.806], [5.979, 7.154, 17.536], [3.948, 0.001, 17.504], [1.08, 7.295, 17.721], [7.43, 3.551, 21.392], [3.334, 8.804, 21.815], [6.138, 8.802, 21.76], [4.77, 8.803, 20.285], [4.758, 0.103, 15.754], [10.022, 8.801, 20.296], [3.333, 1.801, 21.814], [7.076, 8.841, 17.178], [3.649, 3.551, 19.998], [9.406, 4.535, 14.455], [4.656, 6.171, 15.604], [2.137, 9.066, 17.484], [3.654, 7.051, 20.005], [8.498, 9.004, 14.324], [4.769, 1.803, 20.285], [7.433, 0.049, 21.392], [0.889, 1.802, 21.773], [10.021, 1.802, 20.297], [2.183, 3.549, 21.395], [9.123, 2.061, 16.262], [10.072, 8.769, 18.144], [8.902, 7.054, 20.0], [6.133, 5.302, 21.763], [2.183, 7.051, 21.396], [6.18, 7.049, 19.804], [0.932, 7.054, 19.812], [5.244, 3.272, 15.959], [3.653, 0.054, 19.998], [5.392, 5.236, 18.133], [2.284, 1.193, 17.323], [2.188, 0.05, 21.397], [10.412, 1.87, 14.455], [6.053, 1.444, 15.119], [0.751, 4.774, 12.353], [10.066, 1.731, 18.08], [9.804, 10.474, 16.128], [0.886, 5.305, 21.764], [5.246, 2.448, 13.601], [8.576, 5.304, 21.815], [4.767, 5.3, 20.287], [9.631, 0.106, 13.754], [6.137, 1.804, 21.759], [4.694, 8.658, 18.148], [7.785, 6.555, 16.63], [4.913, 4.264, 14.214], [6.002, 6.995, 12.372], [8.906, 0.051, 20.006], [0.932, 0.05, 19.816], [6.181, 0.05, 19.806], [8.746, 8.555, 16.292], [10.017, 5.304, 20.291], [2.285, 7.323, 14.835], [5.834, 4.325, 11.637], [7.552, 8.418, 12.286], [10.172, 6.18, 11.899], [0.853, 9.452, 13.786], [2.213, 5.725, 11.938], [8.718, 6.361, 12.847], [1.124, 7.17, 12.467], [1.912, 3.519, 17.763]]}, "structure_after_r2SCAN": {"cell_angstrom": [10.5, 10.5, 27.0], "elements": "O O O O Si O Si O O O O O Si O O Si Si Si O Si Si O O O Si O Si O O Si O O O Si O O O O O Si Si O O Si O O O O O Si Si O O O O O O Si Si O Si O O O Si Si O O Si O O Si O O Hf Hf O O O O O O O O O Hf Hf O Hf O Hf Hf Hf Hf O O Hf O Hf O O O O O O O O Hf Hf O Hf Hf Hf O O O Hf O O O O O O Hf O Hf O O O O O O Hf Hf O O O Hf O O O O Hf Hf O O Ca Al O Al O O Ca", "tags": "101100001101111010111001000011101101111100010001011101000000111001010010112112121122211212111222212212111212222211222221211211111212212111122212111111111", "positions_angstrom": [[3.669, 8.512, 10.113], [8.443, 6.073, 7.722], [7.96, 1.077, 14.261], [5.338, 9.974, 11.694], [9.724, 2.888, 8.204], [2.887, 0.908, 7.908], [4.263, 3.494, 6.876], [10.034, 6.24, 5.713], [0.443, 9.739, 9.99], [3.271, 8.38, 12.706], [4.219, 4.968, 6.209], [9.287, 6.302, 10.379], [3.492, 1.825, 9.117], [4.936, 6.195, 10.075], [2.549, 2.292, 10.336], [7.697, 0.242, 5.734], [1.82, 8.115, 13.444], [8.454, 5.959, 6.089], [8.998, 10.386, 11.609], [2.143, 1.578, 11.736], [5.212, 5.733, 11.579], [3.634, 6.554, 8.071], [2.22, 6.694, 5.907], [0.528, 1.318, 11.642], [1.938, 1.7, 6.822], [7.77, 4.581, 5.499], [6.352, 8.117, 5.993], [4.83, 7.526, 5.849], [7.549, 4.315, 9.589], [5.949, 0.498, 10.531], [6.817, 1.852, 10.744], [3.028, 2.708, 6.12], [8.893, 8.724, 8.829], [8.78, 5.358, 9.161], [8.655, 2.882, 7.016], [9.517, 1.688, 9.437], [3.808, 5.34, 12.406], [2.426, 2.522, 13.016], [2.853, 0.144, 11.649], [10.048, 0.568, 10.553], [7.491, 9.409, 8.377], [9.236, 10.458, 5.29], [0.541, 7.594, 7.807], [3.121, 6.003, 15.472], [6.641, 9.567, 5.261], [3.904, 3.24, 8.468], [10.012, 4.357, 8.838], [6.839, 9.886, 9.757], [6.643, 8.289, 7.576], [3.578, 6.929, 9.616], [7.075, 3.448, 10.903], [10.248, 6.937, 15.815], [7.672, 0.173, 7.368], [6.556, 4.568, 13.934], [0.144, 10.117, 7.575], [0.609, 8.67, 5.406], [5.844, 3.1, 6.705], [0.024, 8.908, 8.655], [0.727, 7.261, 6.207], [7.322, 1.73, 5.181], [8.04, 4.653, 13.348], [7.074, 1.438, 16.622], [2.299, 6.208, 10.251], [1.306, 0.767, 5.65], [0.179, 10.134, 5.944], [3.791, 9.352, 11.524], [0.671, 2.4, 7.623], [8.214, 3.69, 12.023], [3.73, 6.478, 6.473], [7.495, 7.1, 5.447], [4.723, 0.936, 9.612], [7.357, 3.101, 6.088], [10.274, 5.4, 17.95], [4.678, 1.684, 17.902], [7.341, 6.902, 21.101], [6.078, 3.204, 17.414], [2.418, 5.812, 16.93], [8.488, 1.653, 21.529], [0.451, 3.738, 16.001], [8.815, 3.404, 19.716], [8.03, 3.669, 16.864], [2.894, 4.526, 14.718], [3.238, 5.149, 21.527], [0.841, 3.4, 19.524], [0.802, 8.652, 21.482], [0.571, -0.09, 17.398], [0.852, 3.452, 14.099], [8.49, 8.651, 21.53], [9.281, 5.158, 16.298], [6.089, 3.405, 19.517], [5.824, 7.064, 17.151], [3.796, -0.157, 17.252], [0.982, 7.141, 17.436], [7.341, 3.403, 21.103], [3.244, 8.656, 21.526], [6.048, 8.654, 21.471], [4.68, 8.655, 19.996], [4.57, -0.097, 15.49], [9.932, 8.653, 20.007], [3.243, 1.653, 21.525], [6.823, 8.736, 16.456], [3.56, 3.403, 19.708], [9.175, 4.085, 14.386], [4.642, 6.504, 15.597], [2.024, 8.93, 17.219], [3.564, 6.903, 19.716], [8.57, 8.819, 14.013], [4.68, 1.655, 19.996], [7.344, -0.099, 21.103], [0.799, 1.654, 21.484], [9.932, 1.654, 20.008], [2.094, 3.401, 21.106], [8.947, 1.94, 16.036], [9.948, 8.61, 17.839], [8.813, 6.906, 19.711], [6.044, 5.154, 21.473], [2.094, 6.903, 21.107], [6.09, 6.901, 19.515], [0.843, 6.906, 19.522], [5.168, 2.955, 15.571], [3.564, -0.094, 19.709], [5.247, 5.042, 17.8], [2.148, 1.063, 17.049], [2.098, -0.098, 21.108], [10.477, 1.728, 14.378], [5.996, 1.108, 14.906], [0.735, 4.681, 12.327], [9.946, 1.592, 17.787], [9.672, 10.306, 15.872], [0.796, 5.157, 21.475], [5.244, 1.943, 13.228], [8.486, 5.156, 21.526], [4.677, 5.152, 19.998], [9.652, -0.017, 13.63], [6.048, 1.656, 21.47], [4.625, 8.568, 17.896], [7.742, 6.444, 16.514], [4.718, 3.706, 13.756], [6.092, 6.805, 12.279], [8.816, -0.097, 19.717], [0.842, -0.098, 19.527], [6.091, -0.098, 19.516], [8.643, 8.387, 16.003], [9.928, 5.156, 20.002], [2.232, 7.141, 14.68], [5.701, 4.139, 11.457], [7.62, 8.241, 12.056], [10.085, 6.033, 11.948], [0.915, 9.392, 13.704], [2.16, 5.676, 11.869], [8.682, 6.113, 12.966], [1.022, 7.094, 12.382], [2.039, 3.369, 17.568]]}, "run_times": ["melt and quench of 2 cells with the learned potential PET-MAD, 64 runs (153 atoms): 3,004 to 7,152 s each on 4 vCPUs (AMD EPYC).", "r²SCAN relaxation, 128 runs (153 atoms): 80 to 699 s each on 16 vCPUs (AMD EPYC, Intel Xeon).", "HSE06 single point, 4 runs (153 atoms): 375 to 753 s each on 16 vCPUs (AMD EPYC, Intel Xeon)."]}